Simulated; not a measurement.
{"formula": "BaMg2Sb2", "space_group": "P-3m1", "property": "point defect", "of": {"defect": "Sb vacancy"}, "method": {"name": "HSE06 supercell at one k-point, with the atoms held where r²SCAN+rVV10 left them after a search in PBEsol, and corrected for its size", "program": "VASP 6.6.1, with our DFT code for the band gap and the permittivities, and pydefect 0.10.1 for the correction", "known_error": "Seven anion vacancies' levels were 0.5 eV from measured ones on average."}, "notes": ["Charges from +3 to +1 were calculated, in a supercell of 50 atoms whose images lie 11.6 Å apart. There, at one mean-value k-point, away from Γ, VASP relaxed six defect structures with PBEsol, and then, with r²SCAN+rVV10, the best at each charge that the defect held. A relaxation stops, often at its first step in the second functional, once it is predicted to gain under 4 meV more in the first or 8 meV in the second, and that gain is counted. One that runs out of steps may have up to 50 meV left. The size correction (after Kumagai and Oba) uses a static permittivity of 13.7 to 15.5 by axis.", "A shallow level's depth isn't the hybrid's own, since the model takes its mass and permittivity from the study in r²SCAN.", "The remaining notes are on the crystal's structure and ground state.", "Without spin–orbit coupling, a narrow gap in r²SCAN+rVV10 of a compound of Sb, Te, Hg or Tl can be too wide as well as too narrow.", "With spin–orbit coupling a gap in r²SCAN+rVV10 is usually too narrow, so it needn't be nearer the real one than the gap without."], "caution": "Some of these results are doubtful; see the notes after them.", "structure": {"cell": {"a": 4.773, "c": 8.145}, "sites": [["Ba", "1a", 0, 0, 0], ["Mg", "2d", "1/3", "2/3", 0.3764], ["Sb", "2d", "1/3", "2/3", 0.7316]], "relaxed_in": "r²SCAN+rVV10", "starting_structure": "a measured one from the Crystallography Open Database"}, "values": {"host_band_gap_eV": 1.36, "stable_charges": [2, 1, 0], "further_charges_may_be_stable": true, "transition_levels": [{"charges": "+2/+1", "above_valence_band_eV": 0.24, "below_conduction_band_eV": 1.13}, {"charges": "+1/0", "above_valence_band_eV": 1.34, "below_conduction_band_eV": 0.02, "kind": "shallow donor"}]}, "ground_state": {"method": "r²SCAN+rVV10", "program": "our DFT code", "energy_above_hull_meV_per_atom": 0, "magnetic_order": "none"}, "notes_on_the_results": {"notes": ["VASP then ran HSE06 on three of the defect's structures and on the perfect cell, with the atoms held. Those are the states that were stable in r²SCAN or might become so, and the hybrid hasn't tested any other charge. The valence-band top is the perfect cell's highest level, moved by r²SCAN's step from its k-point to the true top, and the gap of 1.4 eV is HSE06's by our DFT code. These values leave out spin–orbit coupling, which narrows the ground state's gap by 0.21 eV.", "As the Fermi level rises through the gap, the defect's charge goes from +2 to +1, then 0. (+2/+1) lies 0.24 eV above the valence-band top and 1.13 eV below the conduction-band bottom. (+1/0) is shallow: no supercell had that charge, and a hydrogen-like model with a calculated band mass of 0.34 free-electron masses binds it by roughly 0.023 eV. No negative state was found to be stable in the gap.", "Counting from the valence-band top, the study from r²SCAN+rVV10's energies, in the same gap, has (+2/+1) at 0.18 eV; (+1/0) shallow, about 0.023 eV from the conduction-band bottom by a hydrogen-like model.", "At a charge of +2, with one unpaired electron, its 4 nearest Mg (at first 2.89 Å away) move by up to 0.3 Å outwards, and its 3 nearest Ba (at first 3.52 Å away) move about 0.05 Å outwards. At a charge of +1, its 4 nearest Mg (at first 2.89 Å away) move about 0.05 Å inwards, and its 3 nearest Ba (at first 3.52 Å away) move about 0.05 Å outwards.", "No run was made at a charge of 0, so a deeper state there isn't ruled out. No run was made at a negative charge, since the search stops where PBEsol shows no level of the defect's own for more electrons, so such a state isn't ruled out. That near the valence-band top, and at so high a charge, (+2/+1) may not lie in the gap at all, given the error of the correction for the cell's size. No search was made for a distortion that traps its electron on the host's atoms, and one so light is taken to stay free.", "The remaining notes are on the crystal's structure and ground state.", "Learned potentials relaxed some other structures of this formula and put them higher, and DFT didn't calculate them, so one may still be lower."]}, "run_times": {"this_property": ["Our DFT code, r²SCAN single point, 2 runs (5 atoms): 6 s (75 k-points) and 9 s (288 k-points) on 4 vCPUs.", "Our DFT code, r²SCAN single point with band energies, 3 runs (5 atoms, 75 k-points): from 7 s (bands at 18 k-points) to 12 s (bands at 68 k-points) on 4 vCPUs (AMD EPYC), summing to 30 s.", "Our DFT code, HSE06 single point with band energies (5 atoms, 144 k-points, bands at 2 k-points): 50 s on 16 vCPUs (AMD EPYC).", "Our DFT code, r²SCAN single point with band energies (5 atoms, 144 k-points, bands at 4 k-points): 7 s on 4 vCPUs (AMD EPYC).", "Our DFT code, r²SCAN DFPT Γ-point phonons, permittivity and Born charges with their ground state (5 atoms, 144 k-points, 405-point k-mesh for the density and further k-points of its own for the field's response): 33 s on 16 vCPUs (AMD EPYC).", "pydefect, finite-size charge corrections, 12 runs: 2 to 3 s each on 4 vCPUs, summing to 26 s.", "Its runs, timed or not, include those on the perfect crystal, and the semilocal search for the defect's structures."]}}